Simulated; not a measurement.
{"formula": "CaPt2Al5", "space_group": "Immm", "property": "relaxed structure and formation energy", "method": {"name": "r²SCAN", "program": "dft", "known_error": "On alloys and other crystals with few anions or none in our tests, it missed measured formation enthalpies by 0.05 eV per atom and volumes by 1.5% on average. Its competing phases and elements may have used any of our builds. Put on one zero, their energies agreed within 0.13 meV per atom in nine of ten, but about one magnetic run in fifty ended in another state."}, "notes": ["A learned potential took the relaxation's first steps, and DFT finished it. No distortion of lower symmetry was looked for, except any that an order of spins or orbitals brings, so the crystal may be unstable against one.", "The values with spin–orbit coupling rest on a further run, with no atom moved. All the others leave it out.", "The hull is built from a list of measured and predicted phases of these elements, in the same method. Most of those were relaxed by a learned potential and then loosely by DFT, which in a few left the potential's cell as it was.", "In our tests the cohesive energies of 22 transition metals missed by 0.4 eV per atom on average, and a compound carries its elements' errors in proportion.", "The states at the Fermi level are averaged over about 0.1 eV.", "A label such as Al1 counts that element's sites, in the structure's order.", "The formation energy is relative to fcc Ca, fcc Pt and fcc Al.", "Our list of phases has no other structure of this formula, so none was compared."], "structure": {"cell": {"a": 4.015, "b": 7.392, "c": 9.839}, "sites": [["Ca", "2a", 0, 0, 0], ["Pt", "4j", 0.5, 0, 0.2557], ["Al", "2d", 0.5, 0, 0.5], ["Al", "8l", 0, 0.1894, 0.3458]], "relaxed_in": "r²SCAN", "before_relaxation": {"source": "a calculated one from the Open Quantum Materials Database", "space_group": "Immm", "cell": {"a": 4.002, "b": 7.456, "c": 9.903}, "sites": [["Ca", "2a", 0, 0, 0], ["Pt", "4j", 0.5, 0, 0.2549], ["Al", "2d", 0.5, 0, 0.5], ["Al", "8l", 0, 0.1912, 0.3487]]}}, "values": {"formation_energy_eV_per_atom": -0.866, "energy_above_hull_meV_per_atom": 48, "cohesive_energy_eV_per_atom": 4.79, "band_gap_eV": 0.0, "states_at_fermi_level_per_eV_per_atom": 0.27, "unenhanced_sommerfeld_coefficient_mJ_per_K2_per_mol_of_atoms": 0.64, "density_g_per_cm3": 6.43, "volume_Å3_per_atom": 18.25, "magnetic_order": "none", "formation_energy_with_spin_orbit_eV_per_atom": -0.86, "band_gap_with_spin_orbit_eV": 0.0, "states_at_fermi_level_with_spin_orbit_per_eV_per_atom": 0.29, "dimensions_of_bonding": 3, "is_polar": false, "nearest_neighbours_Å": {"Pt–Al": 2.4, "Ca–Pt": 3.22}, "neighbours": {"Ca": "4 Pt at 3.22 Å and 14 Al (8 at 3.41, 4 at 3.68 and 2 at 3.70 Å)", "Pt": "7 Al (1 at 2.40, 2 at 2.50 and 4 at 2.60 Å) and 2 Ca at 3.22 Å", "Al1": "2 Pt at 2.40 Å (180° apart), 8 Al at 2.88 Å and 2 Ca at 3.70 Å", "Al2": "3 Pt (1 at 2.50 and 2 at 2.60 Å), 6 Al at 2.80 to 3.03 Å and 3 Ca (2 at 3.41 and 1 at 3.68 Å)"}, "lowest_mixture_of_other_formulas": [{"formula": "Ca2Pt3Al9", "space_group": "Cmcm", "share_of_atoms": 0.75, "formation_energy_eV_per_atom": -0.869}, {"formula": "CaPt3Al5", "space_group": "Pnma", "share_of_atoms": 0.161, "formation_energy_eV_per_atom": -1.036, "structure_is_by_analogy": true}, {"formula": "Pt2Al3", "space_group": "P-3m1", "share_of_atoms": 0.089, "formation_energy_eV_per_atom": -1.083, "structure_is_from": "the Materials Project"}], "energy_above_that_mixture_meV_per_atom": 48}, "notes_on_the_results": {"notes": ["No moments survive from a start with parallel spins."]}, "run_times": {"relaxation_and_ground_state": ["The learned potential PET-MAD, first guess at the structure, which DFT may not use (8 atoms): 14 s on 4 vCPUs (Intel Xeon).", "r²SCAN single point, 4 runs (8 atoms): from 5 s (288 k-points, light settings) to 12 s (72 k-points, spin-polarised) on 4 vCPUs (AMD EPYC), summing to 32 s.", "r²SCAN relaxation, 2 runs (8 atoms): 6 s (288 k-points, 5 steps) and 7 s (576 k-points, 4 steps) on 16 vCPUs (Intel Xeon).", "r²SCAN single point with band energies (8 atoms, 288 k-points, bands at 244 k-points): 5 s on 16 vCPUs (AMD EPYC).", "r²SCAN single point with density of states (8 atoms, 135 k-points, 1,080-point k-mesh for the density of states): 10 s on 4 vCPUs (AMD EPYC).", "r²SCAN+SOC single point with density of states (8 atoms, 135 k-points, 1,080-point k-mesh for the density of states): 19 s on 16 vCPUs (Intel Xeon).", "Together these used 14 vCPU-minutes."]}}